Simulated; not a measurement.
{"formula": "GeSi7O16", "space_group": "P3_121", "property": "Pockels effect", "method": {"name": "r²SCAN perturbation theory for χ⁽²⁾, the Raman tensors, the Born charges and the vibrations at Γ, in a clamped cell at 0 K and at low optical frequency", "program": "The DFT code, with our own scripts for combining those by Veithen, Gonze and Ghosez's formula", "known_error": "In our tests on ten bulk crystals with gaps over 1.5 eV in r²SCAN, a main entry was typically 16% from the measured one and 0.6 to 1.3 times it, but three or four times off against films of AlN and GaN, and other entries were rougher."}, "notes": ["r is in Voigt's notation, with x along a and z along c. Symmetry gives the entries that aren't listed, and all change sign in the inverted crystal.", "Each largest value is over all polarisations of the light and directions of the field. The field's sense, which isn't given, is the one that makes r positive, and its parts' signs follow that.", "A field E changes the refractive index n by −n³rE/2.", "The remaining notes are on the crystal's structure and ground state.", "The gap in r²SCAN is typically 20 to 30% too narrow, by our tests."], "structure": {"cell": {"a": 9.863, "c": 10.869}, "sites": [["Ge", "3a", 0.2342, 0, "1/3"], ["Si", "3a", 0.7353, 0, "1/3"], ["Si", "3b", 0.236, 0, "5/6"], ["Si", "3b", 0.7286, 0, "5/6"], ["Si", "6c", 0.2319, 0.5015, 0.3364], ["Si", "6c", 0.2345, 0.501, 0.8372], ["O", "6c", 0.0569, 0.8515, 0.28], ["O", "6c", 0.0657, 0.3689, 0.7857], ["O", "6c", 0.0721, 0.3667, 0.2747], ["O", "6c", 0.0735, 0.8663, 0.7739], ["O", "6c", 0.1336, 0.7057, 0.6092], ["O", "6c", 0.1417, 0.7081, 0.1136], ["O", "6c", 0.2057, 0.6379, 0.3937], ["O", "6c", 0.2106, 0.6373, 0.8961]], "relaxed_in": "r²SCAN", "starting_structure": "an ordered model of a disordered alloy, made by putting other elements into a structure from the Materials Project or the Crystallography Open Database and relaxing it with the learned potential PET-OMat"}, "values": {"largest_r_pm_per_V": 0.41, "largest_n3r_pm_per_V": 1.56, "largest_n3r_over_the_permittivity_along_the_field_pm_per_V": 0.34, "of_the_largest_r": {"light_polarised": "at θ = 75° from z and φ = 30° from x", "field": "along b", "electrons_part_pm_per_V": 0.3, "ions_part_pm_per_V": 0.11, "clamped_permittivity_along_the_field": 4.57, "vibrations_that_give_most": [{"frequency_cm-1": 363, "part_pm_per_V": 0.05, "kinetic_energy": "73% on O and 25% on Si"}]}, "r_pm_per_V": {"r11": -0.38, "r41": -0.11}, "electrons_parts_pm_per_V": {"r11": -0.32, "r41": 0.0}, "ions_parts_pm_per_V": {"r11": -0.06, "r41": -0.11}, "refractive_indices_for_light_polarised": {"across c": 1.56, "along c": 1.569}}, "ground_state": {"method": "r²SCAN", "program": "dft", "energy_above_hull_meV_per_atom": 13, "magnetic_order": "none"}, "notes_on_the_results": {"notes": ["The electrons' response keeps r²SCAN's own gap, which is about 6.1 eV on its k-mesh, though a mesh can miss the band edges. The cell is clamped, as above its acoustic resonances, so the part that a piezoelectric strain adds is left out.", "The product n³r is largest for about the same light and field as r.", "The ratio of n³r to the clamped permittivity along the field is largest for about the same light and field as r."]}, "run_times": {"this_property": ["r²SCAN DFPT Raman tensors and χ⁽²⁾ with their ground state (72 atoms, 2×2×2 k-mesh, further k-points of its own for the field's response): 3.8 min on 16 vCPUs (AMD EPYC).", "r²SCAN DFPT Γ-point phonons, permittivity and Born charges with their ground state (72 atoms, 18 k-points, further k-points of its own for the field's response): 7.2 min on 16 vCPUs (AMD EPYC).", "Together these used 2.9 vCPU-hours."]}}